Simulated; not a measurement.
{"formula": "Fe2NiAu", "space_group": "P4mm", "property": "relaxed structure and formation energy", "method": {"name": "r²SCAN", "program": "our DFT code", "known_error": "On magnetic metals in our tests, it missed measured formation enthalpies by 0.08 eV per atom and volumes by 2% on average. Its competing phases and elements may have used any of our builds. Put on one zero, their energies agreed within 0.13 meV per atom in nine of ten, but about one magnetic run in fifty ended in another state."}, "notes": ["A learned potential took the relaxation's first steps, and DFT finished it. No distortion of lower symmetry was looked for, except any that an order of spins or orbitals brings, so the crystal may be unstable against one.", "The values with spin–orbit coupling rest on a further run, with no atom moved and the spins started along c. All the others leave it out. In our tests on six compounds, our DFT code and VASP differed by 0.01 eV per atom on average in the coupling's effect on the formation energy.", "The hull is built from a list of measured and predicted phases of these elements, in the same method. Most of those were relaxed by a learned potential and then loosely by DFT, which in a few left the potential's cell as it was.", "In our tests the cohesive energies of 22 transition metals missed by 0.4 eV per atom on average, and a compound carries its elements' errors in proportion.", "The states at the Fermi level are averaged over about 0.1 eV.", "A label such as Fe1 counts that element's sites, in the structure's order.", "The formation energy is relative to ferromagnetic bcc Fe, ferromagnetic fcc Ni and fcc Au.", "Our list of phases has no other structure of this formula, so none was compared.", "r²SCAN puts the magnetic metals Cr, Fe and Co too low in energy beside many of their compounds, so one that has been made can seem unstable, most of all where that element is among its competing phases. In our tests, the formation energies of CoSb, Co₂P, Zr₂Co, HfCo₂, FeGe, FeSi and Cr₃Si lay about 0.1 to 0.2 eV per atom above measured ones, but those of Pt's alloys with Cr or Fe (CrPt₃, FePt, FePt₃ and Fe₃Pt) lay about as far below.", "r²SCAN can give a metal moments that are too large, or that the real one lacks, and can choose the wrong order."], "values": {"formation_energy_eV_per_atom": 0.018, "energy_above_hull_meV_per_atom": 77, "cohesive_energy_eV_per_atom": 4.33, "band_gap_eV": 0.0, "states_at_fermi_level_per_eV_per_atom": 0.62, "unenhanced_sommerfeld_coefficient_mJ_per_K2_per_mol_of_atoms": 1.47, "density_g_per_cm3": 11.66, "volume_Å3_per_atom": 13.08, "magnetic_order": "ferromagnetic", "kind_of_order_is_decided_in_this_method": true, "net_moment_μB_per_formula_unit": 6.58, "formation_energy_with_spin_orbit_eV_per_atom": 0.007, "band_gap_with_spin_orbit_eV": 0.0, "states_at_fermi_level_with_spin_orbit_per_eV_per_atom": 0.56, "dimensions_of_bonding": 3, "is_polar": true, "nearest_neighbours_Å": {"Fe–Ni": 2.43, "Fe–Fe": 2.51, "Ni–Au": 2.68}, "neighbours": {"Fe1": "8 Fe (4 at 2.51 and 4 at 2.98 Å), 1 Ni at 2.56 Å and 4 Au at 2.69 Å", "Fe2": "4 Ni at 2.43 Å, 4 Fe at 2.51 Å and 2 Au at 2.86 and 3.02 Å [4 more Fe at 2.98 Å]", "Ni": "5 Fe (4 at 2.43 and 1 at 2.56 Å) and 4 Au at 2.68 Å", "Au": "4 Ni at 2.68 Å, 6 Fe (4 at 2.69, 1 at 2.86 and 1 at 3.02 Å) and 4 Au at 2.98 Å"}, "shortest_distances_of_other_pairs_Å": {"Ni–Ni": 2.98}, "lowest_mixture_of_other_formulas": [{"formula": "FeNi", "space_group": "P4/mmm", "share_of_atoms": 0.429, "formation_energy_eV_per_atom": -0.105, "structure_is_from": "the Materials Project"}, {"formula": "Fe8Ni", "space_group": "I4/mmm", "share_of_atoms": 0.321, "formation_energy_eV_per_atom": -0.044, "structure_is_from": "Alexandria"}, {"formula": "Au", "share_of_atoms": 0.25}], "energy_above_that_mixture_meV_per_atom": 77}, "structure": {"cell": {"a": 2.984, "c": 5.876}, "sites": [["Fe", "1a", 0, 0, 0], ["Fe", "1b", 0.5, 0.5, 0.2309], ["Ni", "1a", 0, 0, 0.4359], ["Au", "1b", 0.5, 0.5, 0.7175]], "relaxed_in": "r²SCAN", "before_relaxation": {"source": "a calculated one from the Alexandria database", "space_group": "P4mm", "cell": {"a": 3.006, "c": 5.905}, "sites": [["Fe", "1a", 0, 0, 0], ["Fe", "1b", 0.5, 0.5, 0.2292], ["Ni", "1a", 0, 0, 0.4346], ["Au", "1b", 0.5, 0.5, 0.718]]}}, "run_times": {"relaxation_and_ground_state": ["The learned potential PET-OMat, first guess at the structure, which DFT may not use (4 atoms): 20 s on 4 vCPUs (AMD EPYC).", "Our DFT code, r²SCAN single point, 13 runs: from 7 s (4 atoms, 192 k-points, spin-polarised) to 29 s (8 atoms, 490 k-points, spin-polarised, light settings) on 4 vCPUs (Intel Xeon), summing to 3.2 min.", "Our DFT code, r²SCAN single point, 6 runs (spin-polarised): from 19 s (8 atoms, 500 k-points, light settings) to 40 s (8 atoms, 792 k-points) on 16 vCPUs (Intel Xeon), summing to 2.5 min.", "Our DFT code, r²SCAN relaxation (4 atoms, 810 k-points, spin-polarised, 6 steps): 24 s on 4 vCPUs (Intel Xeon).", "Our DFT code, r²SCAN relaxation, 2 runs (spin-polarised): 23 s (8 atoms, 350 k-points, 8 steps) and 32 s (4 atoms, 3,872 k-points, 6 steps) on 16 vCPUs (Intel Xeon).", "Our DFT code, r²SCAN single point (16 atoms, 288 k-points, spin-polarised, light settings): 2.0 min on 16 vCPUs (Intel Xeon).", "Our DFT code, r²SCAN single point with band energies (4 atoms, 3,872 k-points, bands at 364 k-points, spin-polarised): 28 s on 16 vCPUs (Intel Xeon).", "Our DFT code, r²SCAN single point with density of states (4 atoms, 2,744 k-points, spin-polarised): 48 s on 4 vCPUs (Intel Xeon).", "Our DFT code, r²SCAN+SOC single point with density of states (4 atoms, 2,744 k-points): 19 s on 16 vCPUs (Intel Xeon).", "Together these used 2.0 vCPU-hours."]}}